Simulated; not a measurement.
{"series": "Binding of CH₂N₅⁻, to give M(II) with 2 × 5-aminotetrazolate, at a net charge of 0", "what_changes": "the element M", "about": "These values are gathered from the members' own records, and the series may have further members that aren't given here. A pair of members is compared in the methods that have both. The methods disagree on it if two put it in opposite orders, each by more than any stated margin, and it's otherwise too close to tell if one is within that margin. Signs are counted likewise. A percentage is null where the mean size is within the margin. Agreement between methods doesn't show that they're right.", "quantities": [{"quantity": "log₁₀ K of binding, with 12 outer waters", "methods_and_checks": ["Single points in def2-TZVPD and SMD water, with any CCSD(T) in a local approximation (DLPNO) and near its basis limit, on B3LYP-D4's structures and vibrations of the lowest forms that a learned potential proposed, at 25 °C. Any CCSD(T) has ωB97M-V's outer waters. All methods share their arrangements, which scatter by about 6 kJ/mol a solute, so small differences between members may be chance. Against 553 binding constants that were measured, or follow from measured constants, ωB97M-V's values with 12 outer waters were 2.5 powers of ten off on average (50% of their mean size), with a mean error of +1.8. The other methods' average misses were: PBE0-D3(BJ) 3.3, r²SCAN-D4 2.9, CCSD(T) 2.5 (on 131). Between like-charged cases that differ only in the ion or the ligand, the 2741 changes were off by 67% of their measured mean size, and 92% of the 1754 of a power of ten or more had the right sign. Within one oxidation state, the 2708 changes were off by 67% of their measured mean size, and 92% of the 1736 of a power of ten or more had the right sign. The check of ωB97M-V, whose marks were 2 powers of ten, 50% and 85%, was missed."]}, {"quantity": "log₁₀ K of binding, with no outer waters", "methods_and_checks": ["Single points in def2-TZVPD and SMD water, with any CCSD(T) in a local approximation (DLPNO) and near its basis limit, on B3LYP-D4's structures and vibrations of the lowest forms that a learned potential proposed, at 25 °C. Each species' form was chosen by ωB97M-V, allowing for outer waters, and so needn't be its lowest without them, or in another method. Against 553 binding constants that were measured, or follow from measured constants, ωB97M-V's values with no outer waters were 9.3 powers of ten off on average (185% of their mean size), with a mean error of +9.3. The other methods' average misses were: PBE0-D3(BJ) 10.0, r²SCAN-D4 10.1, LC-ωPBE-D3(BJ) 10.4, CCSD(T) 9.1 (on 188). Between like-charged cases that differ only in the ion or the ligand, the 2741 changes were off by 121% of their measured mean size, and 93% of the 1754 of a power of ten or more had the right sign. Within one oxidation state, the 2708 changes were off by 120% of their measured mean size, and 93% of the 1736 of a power of ten or more had the right sign. The check of ωB97M-V, whose marks were 2 powers of ten, 50% and 85%, was missed."]}, {"quantity": "the product's shortest bond from the centre to that ligand, in Å", "methods_and_checks": ["B3LYP-D4 in C-PCM water, with no outer waters. Each species' form was chosen by ωB97M-V, allowing for outer waters, and so needn't be its lowest without them, or in another method."], "members": [{"member": "Mn", "note": "In [Mn(CH₂N₅)₂(H₂O)₄].", "B3LYP-D4": 2.194}, {"member": "Fe", "note": "In [Fe(CH₂N₅)₂(H₂O)₄].", "B3LYP-D4": 2.118}, {"member": "Co", "note": "In [Co(CH₂N₅)₂(H₂O)₄].", "B3LYP-D4": 2.078}, {"member": "Ni", "note": "In [Ni(CH₂N₅)₂(H₂O)₄].", "B3LYP-D4": 2.036}, {"member": "Cu", "note": "In [Cu(CH₂N₅)₂(H₂O)₃].", "B3LYP-D4": 1.955}, {"member": "Zn", "note": "In [Zn(CH₂N₅)₂(H₂O)₄].", "B3LYP-D4": 2.074}, {"member": "Ru", "note": "In [Ru(CH₂N₅)₂(H₂O)₄].", "B3LYP-D4": 2.006}, {"member": "Pd", "note": "In [Pd(CH₂N₅)(CH₃N₅)(OH)(H₂O)].", "B3LYP-D4": 2.0}, {"member": "Cd", "note": "In [Cd(CH₂N₅)₂(H₂O)₄].", "B3LYP-D4": 2.238}, {"member": "Sn", "note": "In [Sn(CH₂N₅)(CH₃N₅)(OH)].", "B3LYP-D4": 2.252}, {"member": "Pt", "note": "In [Pt(CH₂N₅)₂(H₂O)₂].", "B3LYP-D4": 1.993}, {"member": "Hg", "note": "In [Hg(CH₂N₅)₂(H₂O)₂].", "B3LYP-D4": 2.045}, {"member": "Pb", "note": "In [Pb(CH₂N₅)₂(H₂O)₃].", "B3LYP-D4": 2.456}]}]}